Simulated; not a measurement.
{"formula": "Cd2Re2O7", "space_group": "Fd-3m", "property": "sound speeds, the Debye temperature, and rough estimates of the thermal conductivity", "method": {"name": "Christoffel's equation for sound, starting from the crystal as relaxed in MS2", "program": "VASP 6.6.1 for the ground state", "in_general": "The elastic constants, from strained cells in the ground state's own method, give the speeds and the Debye temperature. Cahill's model gives the conductivity of a glass, and Slack's formula a rough one for the crystal, with no scattering calculated and the anharmonicity guessed from Poisson's ratio. In our test on 51 measured crystals, with r²SCAN's elastic constants, Slack's was typically off by a factor of 2.6, either way. The ground state's own program gives the stresses. Our own scripts fit the elastic constants to them, and apply the published formulas.", "caveats": ["The ground state's runs didn't search the filling of the open d or f shell, so a state of lower energy, perhaps with a gap, may have been missed."]}, "values": {"longitudinal_sound_speed_of_a_polycrystal_in_km/s": null, "shear_sound_speed_of_a_polycrystal_in_km/s": null, "Debye_mean_of_the_sound_speeds_in_km/s": null, "highest_sound_speed_in_any_direction_in_km/s": null, "lowest_sound_speed_in_any_direction_in_km/s": null, "acoustic_impedance_of_a_polycrystal_in_MRayl": null, "Debye_temperature_from_the_elastic_constants_in_K": null, "least_lattice_thermal_conductivity_at_300_K_by_Cahill's_model_in_W/(m_K)": null, "lattice_thermal_conductivity_at_300_K_by_Slack's_formula_in_W/(m_K)": null}, "structure": {"origin_choice": 2, "cell": {"a": 10.221}, "sites": [["Cd", "16c", 0, 0, 0], ["Re", "16d", 0.5, 0.5, 0.5], ["O", "8a", 0.125, 0.125, 0.125], ["O", "48f", 0.4307, 0.125, 0.125]], "relaxed_in": "MS2", "starting_structure": "a measured one from the Crystallography Open Database"}, "notes_on_the_results": {"notes": ["Sound, from the elastic constants by VASP's MS2: not settled. This state's structure is not its own minimum, so it has no elastic constants."]}}